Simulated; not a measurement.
{"formula": "C2H4CdIN5", "space_group": "P2_1/c", "property": "orbital make-up of the electronic states", "method": {"name": "r²SCAN+rVV10, with Löwdin's projections of the states", "program": "our DFT code", "known_error": "In our tests on 61 crystals, our DFT code and VASP agreed within 0.05 eV on a centre and 1 point on a share nine times in ten, but another choice of orbitals often changes a share by 10 to 60% of itself, and typically moves a centre by 0.1 eV, or by 0.3 for an early metal's d and 0.7 for a metal's p."}, "notes": ["Our DFT code projects the states on free atoms' orbitals, made orthogonal by Löwdin's method, and our own script averages over energy, so counts and shares are approximate.", "A shell's centre is the mean energy of the middle 80% of its filled states, over all its element's atoms, and its marks are the means around their 10% and 90% points. Its count includes its share of the bonds, so a formally empty shell has one too.", "In our tests against measurement (in arXiv:1505.05245 and arXiv:2007.11150), r²SCAN put the d states of Zn and Cd 1.6 to 3.2 eV too high.", "Energies are from the valence-band top, and states are counted down to −12 eV, or −17 for Cd 4d. A shell may have gaps between its marks, so its centre is a mean and needn't be a level. Weight in a distant band can pull a mark far out, and the centre too.", "The shares of the highest filled and the lowest empty state are means over any states that are degenerate with them. Those within 0.3 eV can differ, since a flatter band nearby can outweigh that state.", "These states are calculated without spin–orbit coupling, which would split I 5p.", "The remaining notes are on the crystal's structure and ground state.", "The gap in r²SCAN+rVV10 is typically 20 to 30% too narrow, by our tests."], "caution": "Some of these results are doubtful; see the notes after them.", "values": {"filled_shells": {"Cd 4d": {"electrons_per_atom": 10.0, "centre_eV": -7.73, "lower_mark_eV": -8.4, "upper_mark_eV": -6.3}, "C 2p": {"electrons_per_atom": 1.9, "centre_eV": -6.7, "lower_mark_eV": -10.9, "upper_mark_eV": -2.4}, "N 2p": {"electrons_per_atom": 3.9, "centre_eV": -5.33, "lower_mark_eV": -10.2, "upper_mark_eV": -1.0}, "H 1s": {"electrons_per_atom": 0.5, "centre_eV": -8.0, "lower_mark_eV": -10.8, "upper_mark_eV": -5.7}, "I 5p": {"electrons_per_atom": 5.6, "centre_eV": -1.14, "lower_mark_eV": -2.3, "upper_mark_eV": -0.7}}, "shares_within_0.3_eV_of_the_valence_band_top_percent": {"N 2p": 79, "C 2p": 12, "I 5p": 5, "H 1s": 1, "Cd 4d": 1, "the rest": 3}, "shares_within_0.3_eV_of_the_conduction_band_bottom_percent": {"N 2p": 9, "I 5p": 8, "H 1s": 6, "C 2p": 2, "the rest": 76}, "shares_of_the_highest_filled_state_percent": {"N 2p": 81, "C 2p": 11, "I 5p": 5, "Cd 4d": 1, "the rest": 2}, "shares_of_the_lowest_empty_state_percent": {"N 2p": 9, "H 1s": 7, "I 5p": 7, "C 2p": 1, "the rest": 77}}, "structure": {"cell": {"a": 7.044, "b": 9.802, "c": 10.692, "beta": 108.94}, "sites": [["Cd", "4e", 0.2129, 0.0744, 0.1421], ["C", "4e", 0.0243, 0.6649, 0.7732], ["C", "4e", 0.1901, 0.2411, 0.3924], ["N", "4e", 0.0432, 0.6047, 0.6665], ["N", "4e", 0.098, 0.1663, 0.9423], ["N", "4e", 0.1173, 0.2357, 0.2594], ["N", "4e", 0.1358, 0.6359, 0.8992], ["N", "4e", 0.3361, 0.1529, 0.4648], ["H", "4e", 0.091, 0.6788, 0.9708], ["H", "4e", 0.1987, 0.5418, 0.9207], ["H", "4e", 0.3898, 0.1743, 0.563], ["H", "4e", 0.4514, 0.1427, 0.4275], ["I", "4e", 0.3791, 0.5678, 0.2678]], "relaxed_in": "r²SCAN+rVV10", "starting_structure": "a measured one from the Crystallography Open Database"}, "ground_state": {"method": "r²SCAN+rVV10", "program": "our DFT code", "energy_above_hull_meV_per_atom": 71, "magnetic_order": "none"}, "notes_on_the_results": {"notes": ["What a shell has below the lowest energy that is counted, as in the 2s bands of N, O and F, is left out, so its count can be short. That limit may run through a band here, so the marks and centres of C 2p, N 2p and H 1s may depend on it.", "The rest of the states lies in shells that aren't named, such as most elements' outer s, or in no orbital, as between the atoms. At the conduction-band bottom it is so large that the named shells are a poor description. Most metals' empty p shells aren't projected on, so their neighbours' counts and shares take in part of that weight."]}, "run_times": {"this_property": ["Our DFT code, r²SCAN+rVV10 single point with density of states (52 atoms, 36 k-points, 324-point k-mesh for the density of states): 2.2 min on 16 vCPUs (AMD EPYC)."]}}